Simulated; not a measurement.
{"formula": "Sr2Ca2Zn3", "space_group": "R-3m", "property": "electric field gradients and quadrupole couplings", "method": {"name": "r²SCAN", "program": "dft", "known_error": "In our tests on 74 crystals, 83 quadrupole couplings of various elements lay typically 10% from the measured ones, and within 25% four times in five, though small ones can be far off."}, "notes": ["The gradients are for atoms at rest. Vzz is the tensor's principal value of largest size. A coupling is the size of eQVzz/h, for the isotope's tabulated quadrupole moment Q (Stone, IAEA, INDC(NDS)-0833, 2021). A site's number counts its element's sites in the structure's order."], "caution": "Some of these results are doubtful; see the notes after them.", "structure": {"cell": {"a": 5.252, "c": 26.911}, "sites": [["Sr", "6c", 0, 0, 0.1222], ["Ca", "6c", 0, 0, 0.3708], ["Zn", "3a", 0, 0, 0], ["Zn", "6c", 0, 0, 0.2567]], "relaxed_in": "r²SCAN", "starting_structure": "a calculated one from the Alexandria database"}, "values": {"sites": {"Sr": {"Vzz_1e21_V_per_m2": -1.56, "asymmetry": 0.0, "isotope": "87Sr", "quadrupole_coupling_size_MHz": 11.5, "highest_NQR_line_MHz": 1.91}, "Ca": {"Vzz_1e21_V_per_m2": 1.63, "asymmetry": 0.0, "isotope": "43Ca", "quadrupole_coupling_size_MHz": 1.61, "highest_NQR_line_MHz": 0.345}, "Zn1": {"Vzz_1e21_V_per_m2": 1.47, "asymmetry": 0.0, "Vzz_axis": "along c (towards a neighbouring Sr)", "isotope": "67Zn", "quadrupole_coupling_size_MHz": 4.33, "highest_NQR_line_MHz": 1.3}, "Zn2": {"Vzz_1e21_V_per_m2": -0.09, "asymmetry": 0.0, "Vzz_axis": "along c (towards a neighbouring Ca)", "isotope": "67Zn", "quadrupole_coupling_size_MHz": 0.268, "highest_NQR_line_MHz": 0.08}}}, "ground_state": {"method": "r²SCAN", "program": "dft", "energy_above_hull_meV_per_atom": 68, "magnetic_order": "none"}, "notes_on_the_results": {"notes": ["At Sr and Ca, a coarser mesh of k-points may change the gradient by up to a quarter, or by 0.04 × 10²¹ V/m² where it is small."]}, "run_times": {"this_property": ["r²SCAN single point with electric field gradients (7 atoms, 2,048 k-points): 18 s on 16 vCPUs (Intel Xeon).", "r²SCAN single point with electric field gradients (7 atoms, 864 k-points): 36 s on 4 vCPUs (Intel Xeon).", "Together these used 7.2 vCPU-minutes."]}}